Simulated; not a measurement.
{"formula": "Sr2MgRhO6", "space_group": "I4/m", "property": "effective masses", "method": {"name": "r²SCAN without spin–orbit coupling or phonons, as the bare bands' conductivity masses, averaged over each edge's carriers at 300 K", "program": "The DFT code and BoltzTraP2 26.3.1", "known_error": "We have no test on magnets or on bands as narrow as its holes', whose masses depend strongly on the functional, and whose real carriers often hop as small polarons."}, "notes": ["A carrier's mass is the harmonic mean over directions.", "The distance to the next band is the least at one k-point, among the states within 0.1 eV of the edge.", "The moments are held in their order, which a real crystal may have lost at 300 K. Another order, even of nearly the same energy, can halve or double a heavy mass.", "The remaining notes are on the crystal's structure and ground state.", "r²SCAN can choose the wrong magnetic order, or give one to a crystal that really has none."], "caution": "Some of these results are doubtful; see the notes after them.", "values": {"electron_mass_mₑ": 0.74, "electron_masses_by_direction_mₑ": {"in the ab plane": 0.5, "along c": 22}, "electron_density_of_states_mass_mₑ": 1.2, "effective_density_of_conduction_states_at_300_K_per_cm3": 3.4e+19, "distance_to_the_next_conduction_band_of_its_spin_eV": 0.51, "hole_mass_mₑ": 4.0, "hole_masses_by_direction_mₑ": {"in the ab plane": 3.0, "along c": 13}, "hole_density_of_states_mass_mₑ": 7.2, "effective_density_of_valence_states_at_300_K_per_cm3": 4.8e+20, "distance_to_the_next_valence_band_of_its_spin_eV": 0.0}, "structure": {"cell": {"a": 5.534, "c": 7.923}, "sites": [["Sr", "4d", 0, 0.5, 0.25], ["Mg", "2a", 0, 0, 0], ["Rh", "2b", 0, 0, 0.5], ["O", "4e", 0, 0, 0.2576], ["O", "8h", 0.2241, 0.2914, 0]], "relaxed_in": "r²SCAN", "starting_structure": "a calculated one from the Open Quantum Materials Database"}, "ground_state": {"method": "r²SCAN", "program": "dft", "energy_above_hull_meV_per_atom": 0, "magnetic_order": "antiferromagnetic", "kind_of_order_is_decided_in_this_method": false}, "notes_on_the_results": {"notes": ["The gap of these bands, 0.29 eV, is well under HSE06's, 1.01, but HSE06 can overstate the gaps of such compounds, so either may be the nearer.", "The real crystal may be a metal, without these band edges.", "The magnetic cell is twice as large as the crystal's primitive cell. That folds the bands, so the next band can be the same one, brought from another wavevector.", "The remaining notes are on the crystal's structure and ground state.", "The crystal's relaxation began in space group R-3 with 10 atoms in the primitive cell, and didn't keep that symmetry, though it ended within 0.03 Å of some that it had lacked.", "The magnetic order is undecided, since the states that were compared may fill their orbitals differently.", "Without a U, the gap in r²SCAN of a compound with moments on an open d shell can be several times too narrow.", "The ground state leaves out spin–orbit coupling, which is strong on Rh, and can change or remove the moments, and with them the order and any gap."]}, "run_times": {"this_property": ["r²SCAN single point with band energies, 5 runs (20 atoms, 150 k-points, spin-polarised): from 29 s (bands at 110 k-points) to 67 s (bands at 320 k-points) on 16 vCPUs (AMD EPYC), summing to 3.3 min.", "BoltzTraP2, band interpolation and Boltzmann transport (20 atoms, 16 bands, 631 irreducible k-points): 13 s on 4 vCPUs (AMD EPYC).", "Together these used 54 vCPU-minutes."]}}